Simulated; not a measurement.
{"formula": "MoSeS", "space_group": "R3m", "property": "point defect", "of": {"defect": "Se on Mo's site"}, "method": {"name": "HSE06 supercell at one k-point, with the atoms held where r²SCAN+rVV10 left them after a search in PBEsol, and corrected for its size", "program": "VASP 6.6.1, with our DFT code for the band gap and the permittivities, our DFT code for the step to the valence-band top, and pydefect 0.10.1 for the correction", "known_error": "This sort of defect wasn't checked systematically, but donors' levels deeper than 0.1 eV were 0.3 eV from measured ones on average, and anion vacancies' 0.5 eV. Any check of this hybrid's levels against measurement, here or in the notes, used r²SCAN's step from the supercell's highest filled level to the valence-band top. None was repeated with the hybrid's own step, which is used here. That step is calculated in our DFT code, and is taken to be the same in VASP."}, "notes": ["Charges from +2 to −4 were calculated, in a supercell of 48 atoms whose images lie 9.8 Å apart. There, at one mean-value k-point, away from Γ, VASP relaxed 29 defect structures with PBEsol, and then, with r²SCAN+rVV10, the best at each charge that the defect held. A relaxation stops, often at its first step in the second functional, once it is predicted to gain under 4 meV more in the first or 8 meV in the second, and that gain is counted. One that runs out of steps may have up to 50 meV left. The size correction (after Kumagai and Oba) uses a static permittivity of 6.6 to 16.0 by axis.", "Only the nearest neighbours are listed, so longer bonds may be left out."], "caution": "Some of these results are doubtful; see the notes after them.", "structure": {"cell": {"a": 3.241, "c": 19.07}, "sites": [["Mo", "3a", 0, 0, 0], ["Se", "3a", 0, 0, 0.2447], ["S", "3a", 0, 0, 0.4131]], "relaxed_in": "r²SCAN+rVV10", "starting_structure": "a calculated one from the Open Quantum Materials Database"}, "values": {"host_band_gap_eV": 1.38, "stable_charges": [0, -1, -2], "transition_levels": [{"charges": "0/-1", "above_valence_band_eV": 0.52, "below_conduction_band_eV": 0.85}, {"charges": "-1/-2", "above_valence_band_eV": 1.19, "below_conduction_band_eV": 0.19}]}, "ground_state": {"method": "r²SCAN+rVV10", "program": "our DFT code", "energy_above_hull_meV_per_atom": 7, "magnetic_order": "none"}, "notes_on_the_results": {"notes": ["VASP then ran HSE06 on five of the defect's structures and on the perfect cell, with the atoms held. Those are the states that were stable in r²SCAN or might become so, and the hybrid hasn't tested any other charge. The valence-band top is the perfect cell's highest level, moved by HSE06's own step from its k-point to the true top, and the gap of 1.4 eV is HSE06's by our DFT code. The step from the perfect cell's highest filled level to the valence-band top is 0.53 eV, by two HSE06 runs in our DFT code on r²SCAN+rVV10's structures: the perfect supercell at its one k-point, and the crystal's own cell on a k-mesh. Having only one k-point shifts that level, usually downwards through the exact exchange, and counting the step from it cancels that error.", "As the Fermi level rises through the gap, the defect's charge goes from 0 to −1, then −2. (0/−1) lies 0.52 eV above the valence-band top and 0.85 eV below the conduction-band bottom. (−1/−2) lies 1.19 eV above the valence-band top and 0.19 eV below the conduction-band bottom. No positive state was found to be stable in the gap (though the crossing (+1/0) lies only 0.10 eV inside the valence band).", "Counting from the valence-band top, the study from r²SCAN+rVV10's energies, in the same gap, has (0/−1) at 0.59 eV; (−1/−2) at 1.11 eV.", "At a charge of 0, it has 2 S at 2.42 Å, 3 Se at 2.51 to 3.06 Å and 2 Mo at 2.75 Å, where Mo had 3 S at 2.41 Å and 3 Se at 2.52 Å (of which 1 S is now 3.11 Å away), and lies 0.7 Å off the site. At a charge of −1, with one unpaired electron and 58% of the atoms' spin on two Mo, it has 2 S at 2.41 Å, 2 Se at 2.51 Å and 2 Mo at 2.75 Å, where Mo had 3 S at 2.41 Å and 3 Se at 2.52 Å (of which 1 Se is now 3.13 Å away and 1 S is now 3.04 Å away), and lies 0.7 Å off the site. At a charge of −2, it has 2 S at 2.37 Å, 2 Se at 2.58 Å and 2 Mo at 2.78 to 2.81 Å, where Mo had 3 S at 2.41 Å and 3 Se at 2.52 Å (of which 1 Se is now 3.17 Å away and 1 S is now 2.88 Å away), and lies 0.6 Å off the site.", "That near the conduction-band bottom, and at so high a charge, (−1/−2) may not lie in the gap at all, given the error of the correction for the cell's size.", "The remaining notes are on the crystal's structure and ground state.", "At its size, the gap in r²SCAN+rVV10 is typically 20 to 40% too narrow, by our tests, and can be under half the real one."]}, "run_times": {"this_property": ["Our DFT code, r²SCAN single point, 2 runs (3 atoms): 3 s (196 k-points) and 4 s (722 k-points) on 4 vCPUs (AMD EPYC).", "Our DFT code, r²SCAN single point with band energies, 3 runs (3 atoms): from 4 s (196 k-points, bands at 37 k-points) to 6 s (432 k-points, bands at 4 k-points) on 4 vCPUs (AMD EPYC), summing to 16 s.", "Our DFT code, HSE06 single point with band energies (3 atoms, 432 k-points, bands at 3 k-points): 39 s on 16 vCPUs (AMD EPYC).", "Our DFT code, r²SCAN DFPT Γ-point phonons, permittivity and Born charges with their ground state (3 atoms, 338 k-points, further k-points of its own for the field's response): 28 s on 4 vCPUs (AMD EPYC).", "pydefect, finite-size charge corrections, 33 runs: 2 to 4 s each on 4 vCPUs, summing to 82 s.", "Our DFT code, HSE06 single point of the perfect supercell for the step to the valence-band top (48 atoms, 1 k-point): 23 s on 16 vCPUs (Intel Xeon).", "Our DFT code, HSE06 single point with band edges for the step to the valence-band top (3 atoms, 324 k-points): 15 s on 16 vCPUs (Intel Xeon).", "Its runs, timed or not, include those on the perfect crystal, and the semilocal search for the defect's structures."]}}